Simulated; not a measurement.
{"series": "Loss of NH2 from Te(NH2)Z as a radical, in the gas", "what_changes": "the ligand Z, which stays", "about": "These values are gathered from the members' own records, and the series may have further members that aren't given here. A pair of members is compared in the methods that have both. The methods disagree on it if two put it in opposite orders, each by more than any stated margin, and it's otherwise too close to tell if one is within that margin. Signs are counted likewise. A percentage is null where the mean size is within the margin. Agreement between methods doesn't show that they're right.", "quantities": [{"quantity": "the reaction's enthalpy at 298 K, in kJ/mol", "methods_and_checks": ["Single points, in Gaussian bases, on PBE0-D3(BJ) structures, with shared vibrational and spin–orbit terms. CCSD(T) is in a triple-zeta basis, with MP2's correction to quadruple zeta. A member may never have been made. The check that follows covers only the members that are marked as within it. On 36 measured main-group bond enthalpies (nearly all to H, halogens or alkyls, and none of them to Ga or In), ωB97M-V is off by a mean of 10 kJ/mol (3.1%), and passes the marks that were set beforehand."], "members": [{"member": "TeMe(NH2) (Z = Me)", "note": "TeMe has a degenerate ground state, whose spin–orbit lowering (about 22 kJ/mol to first order) is treated only roughly, and may be missed in part or wholly. Every method shares that error.", "ωB97M-V": 215.1, "PBE0-D3(BJ)": 213.9, "r²SCAN-D4": 203.6, "ωB97M(2)": 223.8, "CCSD(T)": 216.4}, {"member": "TeCl(NH2) (Z = Cl)", "note": "TeCl has a degenerate ground state, whose spin–orbit lowering (about 22 kJ/mol to first order) is treated only roughly, and may be missed in part or wholly. Every method shares that error.", "ωB97M-V": 232.1, "PBE0-D3(BJ)": 231.9, "r²SCAN-D4": 222.7, "ωB97M(2)": 240.5, "CCSD(T)": 231.5}, {"member": "Te(NH2)2 (Z = NH2, amido)", "ωB97M-V": 229.8, "PBE0-D3(BJ)": 226.3, "r²SCAN-D4": 215.4, "ωB97M(2)": 237.5, "CCSD(T)": 230.8}], "agreement": {"margin": 4.0, "all methods": {"on_each_member's_sign": {"agree": 3, "disagree": 0}, "on_each_pair's_order": {"agree": 2, "disagree": 0, "too_close_to_tell": 1}}, "PBE0-D3(BJ) against ωB97M-V": {"on_each_member's_sign": {"agree": 3, "disagree": 0}, "on_each_pair's_order": {"agree": 2, "disagree": 0, "too_close_to_tell": 1}, "mean_difference": -1.63, "mean_absolute_difference_as_percent_of_the_mean_size": 0.7, "mean_absolute_difference_in_changes_between_members_as_percent_of_their_mean_size": 19.4}, "r²SCAN-D4 against ωB97M-V": {"on_each_member's_sign": {"agree": 3, "disagree": 0}, "on_each_pair's_order": {"agree": 2, "disagree": 0, "too_close_to_tell": 1}, "mean_difference": -11.8, "mean_absolute_difference_as_percent_of_the_mean_size": 5.2, "mean_absolute_difference_in_changes_between_members_as_percent_of_their_mean_size": 29.4}, "ωB97M(2) against ωB97M-V": {"on_each_member's_sign": {"agree": 3, "disagree": 0}, "on_each_pair's_order": {"agree": 2, "disagree": 0, "too_close_to_tell": 1}, "mean_difference": 8.27, "mean_absolute_difference_as_percent_of_the_mean_size": 3.7, "mean_absolute_difference_in_changes_between_members_as_percent_of_their_mean_size": 5.9}, "CCSD(T) against ωB97M-V": {"on_each_member's_sign": {"agree": 3, "disagree": 0}, "on_each_pair's_order": {"agree": 2, "disagree": 0, "too_close_to_tell": 1}, "mean_difference": 0.567, "mean_absolute_difference_as_percent_of_the_mean_size": 0.4, "mean_absolute_difference_in_changes_between_members_as_percent_of_their_mean_size": 11.2}}}, {"quantity": "the length of the bond that breaks, in Å", "methods_and_checks": ["Relaxed in PBE0-D3(BJ), in the DFT code. On 33 measured gas-phase bond lengths, PBE0-D3(BJ) is off by a mean of 0.009 Å (0.5%), and passes the marks that were set beforehand."], "members": [{"member": "TeMe(NH2) (Z = Me)", "PBE0-D3(BJ)": 2.029}, {"member": "TeCl(NH2) (Z = Cl)", "PBE0-D3(BJ)": 1.97}, {"member": "Te(NH2)2 (Z = NH2, amido)", "PBE0-D3(BJ)": 2.007}]}]}